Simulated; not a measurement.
{"material": "amorphous SiO₂/largely crystalline HfO₂ with an oxide layer of 75% Sr and 25% In", "family": "dipole layers between amorphous silica and largely crystalline hafnia", "design": {"dopant": "Sr", "codopant": "In", "share": 25}, "added_cations_1e14_per_cm2": {"In": 1.81, "Sr": 5.44}, "method": "Learned potentials made this structure. NEP89 quenched the two films, and PET-MAD relaxed them, and then, with every mass set to 25 u, melted the middle of the stack at 5000 K, held it at 3200 K for 4.5 ps, cooled it to 1400 K in 9 ps and then to 100 K, and relaxed it. r²SCAN at 500 eV (PAW, Γ point, dipole correction) then relaxed it for up to 12 steps, towards 0.12 eV/Å. Atoms tagged 0 stayed where the potentials put them, and those tagged 2 moved as one body. The undoped stacks' and crystalline oxides' values were calculated beforehand in the DFT code, with the same PAW files. A threshold shift is the vacuum step of a blank, which is the same stack with a layer of HfO₂, less this stack's.", "check_against_measurements": "This method missed its check: for six elements, differences between mean shifts were 0.32 V off, where 0.25 was allowed and predicting no change gives 0.44. That supports a large change's direction, and not its size. The other quantities are unchecked. No measured shift was compared for In. Measured with Sr alone, in other stacks: the most negative of five caps of unknown dose (Kirsch et al., Applied Physics Letters, 2008), whose shifts were 0.25 to 0.6 V in size (Sivasubramani et al., VLSI Symposium 2007).", "limits": "There is no silicon channel, gate metal or fixed charge, and the layer was put at the interface by hand. The potentials have no explicit long-range electrostatics. PET-MAD's energies favour large dipoles more than r²SCAN's do, so it probably exaggerates differences between layers. The slab's free faces can set its gap. The melt's height is fixed by an assumed volume for each oxide, which the added thickness mostly repeats.", "note": "This is one small glass. Its step scatters from glass to glass by 0.6 to 1.2 V, depending on the layer, so only the mean of many is a prediction. A state's shares are as the DFT code divides it among the atoms, and another division would give other shares.", "zero_of_the_shifts": "The blank only adds HfO₂ to HfO₂, which should shift nothing, yet its vacuum step lies 0.26 ± 0.05 V from that of the stack with no layer, for an unknown cause. So the zero of these shifts is unsure by about that much, and those from the blank were mostly more negative than the measured ones.", "threshold_shift_of_all_cells_V": {"mean": -1.067, "standard_error": 0.08, "cells": 127, "mean_from_the_stack_with_no_layer": -0.805}, "r2SCAN": {"vacuum_step_hafnia_less_silica_eV": -0.032, "slab_gap_eV": 3.875, "highest_filled_state_shares": {"Si": 0.0, "O": 0.95, "Hf": 0.05, "Sr": 0.0, "In": 0.0}, "lowest_empty_state_shares": {"Si": 0.11, "O": 0.65, "Hf": 0.03, "Sr": 0.08, "In": 0.13}, "threshold_shift_V": -1.662, "largest_force_left_eV_per_angstrom": 0.093, "dopants": {"In": {"effective_coordination_number": 4.27, "oxygen_bond_angstrom": 2.072, "share_of_its_oxygens_on_Si": 0.56, "share_of_its_oxygens_on_Hf": 0.44}, "Sr": {"effective_coordination_number": 5.86, "oxygen_bond_angstrom": 2.563, "share_of_its_oxygens_on_Si": 0.72, "share_of_its_oxygens_on_Hf": 0.48}}, "Si_O_Si_bridges": 36, "oxygens_on_one_Si": 24, "O_O_bonds": 0}, "structure_from_the_learned_potentials": {"cell_angstrom": [10.5, 10.5, 29.0], "elements": "Si O O O O O Si O O O O O Si Si O Si O O O Si O O O Si O Si Si Si O O Si Si O Si Si Si O O O Si Si O Si O O Si O O O O O Si O Si O O O O Si O Si O Si O O O O O O O O O O O O O O O Hf Hf O O O O O Hf Hf Hf Hf O O O O O O O Hf O Hf Hf O Hf O Hf Hf O O O O O Hf O O O O O O Hf O O O Hf O O Hf Hf O Hf O O Hf O Hf Hf O Hf O O O O O O Hf Hf Sr O In Sr Sr O Sr O O Sr O O Sr O O In O", "tags": "11011111001111111000010010000111011000100000100000101010101000101110011111122212122121211121221121222221222111211212211212111112221221221112221111111111111111111", "positions_angstrom": [[10.288, 1.141, 19.044], [4.219, 5.081, 12.672], [5.498, 1.942, 7.796], [2.698, 7.435, 13.03], [0.195, 0.784, 14.743], [3.706, 8.181, 9.771], [2.664, 6.982, 9.425], [2.99, 10.238, 11.707], [8.62, 5.064, 6.696], [3.021, 6.167, 8.002], [9.248, 2.917, 15.36], [8.368, 6.247, 11.79], [5.072, 8.768, 10.463], [10.381, 2.733, 11.61], [1.638, 5.197, 13.091], [1.679, 0.429, 15.455], [7.153, 3.994, 11.216], [2.45, 4.68, 5.793], [6.457, 4.384, 8.025], [3.416, 8.642, 6.257], [3.221, 0.674, 7.436], [8.263, 5.63, 9.27], [1.993, 8.897, 7.053], [6.089, 3.212, 6.974], [10.466, 8.148, 13.849], [8.752, 9.887, 7.318], [2.376, 6.126, 6.487], [6.188, 8.374, 7.808], [5.011, 3.895, 5.97], [3.612, 1.77, 9.875], [2.902, 5.956, 12.389], [4.006, 0.855, 11.224], [9.232, 0.253, 6.018], [8.375, 4.967, 10.79], [9.836, 4.268, 16.1], [0.744, 7.982, 7.58], [3.233, 3.182, 7.788], [9.786, 8.64, 7.49], [1.169, 7.596, 9.128], [7.53, 5.58, 7.812], [8.826, 3.444, 6.597], [0.48, 1.343, 7.636], [0.002, 1.269, 6.076], [3.533, 9.895, 5.227], [2.763, 5.954, 10.686], [3.462, 3.5, 6.189], [7.404, 2.807, 6.126], [4.726, 8.61, 7.19], [8.807, 0.345, 8.637], [3.287, 2.171, 5.282], [9.337, 2.128, 12.819], [3.953, 1.818, 8.338], [10.199, 1.779, 10.249], [2.821, 0.724, 5.83], [4.596, 2.039, 12.134], [9.991, 2.781, 5.669], [9.79, 4.175, 11.108], [9.069, 2.975, 8.139], [9.316, 1.598, 14.428], [6.768, 6.92, 7.39], [9.789, 1.638, 8.696], [0.836, 6.633, 6.649], [5.084, 6.62, 16.157], [7.237, 9.408, 7.144], [5.226, 10.413, 10.557], [1.324, 2.484, 12.178], [9.493, 5.468, 15.009], [3.229, 7.18, 5.576], [1.272, 0.677, 5.315], [2.487, 10.318, 14.243], [8.058, 0.6, 14.509], [6.262, 8.41, 9.404], [9.318, 2.033, 20.033], [0.69, 5.49, 19.032], [0.464, 8.321, 18.644], [9.971, 5.498, 23.724], [1.914, 5.504, 23.763], [7.482, 3.756, 21.955], [2.492, 1.976, 18.107], [0.766, 0.248, 23.344], [7.333, 9.422, 16.808], [10.008, 3.747, 21.767], [1.915, 8.997, 23.764], [5.9, 8.926, 19.522], [4.715, 5.51, 23.705], [2.164, 9.208, 18.428], [3.346, 9.002, 22.229], [9.941, 3.994, 19.464], [9.708, 7.212, 19.595], [7.627, 7.926, 14.078], [4.717, 2.009, 23.707], [8.669, 5.396, 20.072], [10.008, 7.25, 21.767], [4.757, 7.254, 21.747], [6.14, 3.79, 18.246], [0.487, 2.521, 18.315], [8.599, 5.505, 22.251], [6.555, 0.892, 19.103], [8.598, 2.006, 22.251], [0.766, 7.25, 23.346], [7.484, 7.257, 21.956], [6.007, 0.258, 23.339], [4.716, 9.007, 23.703], [2.147, 5.669, 17.417], [0.767, 3.749, 23.346], [2.228, 0.25, 21.946], [4.756, 3.753, 21.751], [6.425, 5.663, 15.972], [8.654, 9.906, 11.63], [3.52, 5.551, 20.122], [6.008, 3.756, 23.338], [6.019, 5.743, 19.782], [8.693, 8.875, 20.175], [7.156, 5.507, 23.768], [3.773, 2.071, 19.955], [2.23, 3.753, 21.949], [9.971, 9.006, 23.723], [0.691, 6.496, 14.381], [9.008, 4.4, 17.536], [1.918, 1.999, 23.763], [3.174, 3.854, 18.109], [6.008, 7.257, 23.336], [3.641, 0.25, 18.028], [3.422, 9.061, 20.119], [4.645, 7.262, 19.58], [7.09, 5.552, 18.033], [3.032, 7.382, 18.219], [3.347, 2.002, 22.232], [7.158, 2.009, 23.773], [7.48, 0.259, 21.957], [4.733, 3.999, 19.581], [7.156, 9.009, 23.769], [3.346, 5.505, 22.231], [4.836, 0.202, 19.668], [2.227, 7.252, 21.944], [8.598, 9.008, 22.25], [1.185, 6.983, 16.198], [0.945, 4.352, 16.248], [3.72, 5.759, 16.065], [4.755, 0.256, 21.75], [9.976, 1.999, 23.72], [10.006, 0.246, 21.764], [6.716, 9.379, 14.96], [7.609, 9.786, 18.72], [9.781, 8.672, 16.361], [5.508, 6.982, 17.704], [7.807, 8.192, 12.013], [7.309, 5.41, 13.83], [4.848, 4.065, 10.641], [5.529, 10.301, 13.693], [0.585, 9.998, 12.386], [5.071, 7.984, 15.224], [1.286, 0.496, 19.284], [7.066, 1.136, 12.146], [5.496, 8.085, 11.849], [1.415, 9.896, 16.649], [2.907, 3.114, 13.866], [2.346, 1.79, 16.058], [8.441, 7.181, 18.07], [3.928, 9.03, 13.457], [9.387, 0.2, 18.125]]}, "structure_after_r2SCAN": {"cell_angstrom": [10.5, 10.5, 29.0], "elements": "Si O O O O O Si O O O O O Si Si O Si O O O Si O O O Si O Si Si Si O O Si Si O Si Si Si O O O Si Si O Si O O Si O O O O O Si O Si O O O O Si O Si O Si O O O O O O O O O O O O O O O Hf Hf O O O O O Hf Hf Hf Hf O O O O O O O Hf O Hf Hf O Hf O Hf Hf O O O O O Hf O O O O O O Hf O O O Hf O O Hf Hf O Hf O O Hf O Hf Hf O Hf O O O O O O Hf Hf Sr O In Sr Sr O Sr O O Sr O O Sr O O In O", "tags": "11011111001111111000010010000111011000100000100000101010101000101110011111122212122121211121221121222221222111211212211212111112221221221112221111111111111111111", "positions_angstrom": [[9.63, 1.532, 18.804], [3.986, 5.228, 12.691], [5.498, 1.942, 7.796], [2.505, 7.644, 12.63], [-0.288, 0.793, 14.534], [3.748, 8.071, 9.83], [2.635, 6.967, 9.432], [2.759, 10.399, 11.614], [8.62, 5.064, 6.696], [3.021, 6.167, 8.002], [8.843, 2.932, 15.345], [8.19, 6.29, 11.832], [5.118, 8.697, 10.532], [10.196, 2.851, 11.59], [1.402, 5.368, 13.116], [1.19, 0.643, 15.292], [6.939, 4.108, 11.087], [2.45, 4.68, 5.793], [6.457, 4.384, 8.025], [3.416, 8.642, 6.257], [3.221, 0.674, 7.436], [8.232, 5.711, 9.265], [1.993, 8.897, 7.053], [6.089, 3.212, 6.974], [10.085, 8.042, 13.254], [8.752, 9.887, 7.318], [2.376, 6.126, 6.487], [6.188, 8.374, 7.808], [5.011, 3.895, 5.97], [3.606, 1.78, 9.856], [2.651, 6.084, 12.343], [3.93, 0.89, 11.244], [9.232, 0.253, 6.018], [8.212, 5.059, 10.789], [9.168, 4.431, 15.917], [0.744, 7.982, 7.58], [3.233, 3.182, 7.788], [9.786, 8.64, 7.49], [1.165, 7.627, 9.124], [7.53, 5.58, 7.812], [8.826, 3.444, 6.597], [0.48, 1.343, 7.636], [0.002, 1.269, 6.076], [3.533, 9.895, 5.227], [2.575, 5.875, 10.639], [3.462, 3.5, 6.189], [7.404, 2.807, 6.126], [4.726, 8.61, 7.19], [8.807, 0.345, 8.637], [3.287, 2.171, 5.282], [9.061, 2.312, 12.715], [3.953, 1.818, 8.338], [10.155, 1.83, 10.254], [2.821, 0.724, 5.83], [4.457, 2.168, 12.078], [9.991, 2.781, 5.669], [9.634, 4.261, 11.036], [9.069, 2.975, 8.139], [8.909, 1.74, 14.278], [6.768, 6.92, 7.39], [9.789, 1.638, 8.696], [0.836, 6.633, 6.649], [4.494, 6.876, 15.969], [7.237, 9.408, 7.144], [5.104, 10.362, 10.622], [1.105, 2.605, 12.237], [8.743, 5.48, 14.711], [3.229, 7.18, 5.576], [1.272, 0.677, 5.315], [2.144, 10.607, 14.148], [7.605, 0.804, 14.278], [6.257, 8.468, 9.392], [8.648, 2.4, 19.798], [0.02, 5.856, 18.802], [-0.18, 8.657, 18.433], [9.303, 5.893, 23.506], [1.246, 5.898, 23.545], [6.814, 4.15, 21.737], [1.842, 2.358, 17.934], [0.098, 0.643, 23.126], [6.638, 9.841, 16.637], [9.34, 4.142, 21.548], [1.247, 9.392, 23.545], [5.247, 9.336, 19.257], [4.047, 5.904, 23.487], [1.522, 9.558, 18.274], [2.678, 9.397, 22.01], [9.291, 4.368, 19.281], [9.017, 7.59, 19.368], [7.452, 8.269, 14.159], [4.049, 2.404, 23.488], [7.997, 5.765, 19.839], [9.34, 7.644, 21.549], [4.089, 7.649, 21.528], [5.455, 4.13, 18.049], [-0.148, 2.918, 18.121], [7.931, 5.9, 22.033], [5.886, 1.34, 18.95], [7.93, 2.4, 22.033], [0.098, 7.645, 23.127], [6.816, 7.652, 21.737], [5.339, 0.652, 23.12], [4.048, 9.402, 23.484], [1.486, 6.043, 17.216], [0.099, 4.144, 23.128], [1.56, 0.644, 21.727], [4.088, 4.148, 21.532], [5.791, 5.877, 15.788], [8.565, 10.095, 11.516], [2.854, 5.955, 19.896], [5.34, 4.151, 23.12], [5.368, 6.109, 19.576], [8.015, 9.262, 19.928], [6.488, 5.902, 23.55], [3.081, 2.463, 19.748], [1.562, 4.148, 21.73], [9.303, 9.4, 23.505], [0.004, 6.402, 14.184], [8.34, 4.65, 17.335], [1.249, 2.394, 23.545], [2.508, 4.241, 17.885], [5.34, 7.652, 23.117], [2.976, 0.633, 17.847], [2.788, 9.43, 19.916], [4.025, 7.642, 19.354], [6.465, 5.85, 17.838], [2.389, 7.748, 17.984], [2.679, 2.397, 22.013], [6.49, 2.404, 23.555], [6.812, 0.654, 21.738], [4.059, 4.39, 19.379], [6.487, 9.403, 23.551], [2.678, 5.899, 22.013], [4.179, 0.591, 19.469], [1.559, 7.647, 21.726], [7.93, 9.403, 22.031], [0.489, 7.241, 15.87], [0.272, 4.705, 16.02], [3.079, 6.118, 15.867], [4.087, 0.65, 21.532], [9.307, 2.394, 23.501], [9.338, 0.64, 21.546], [6.28, 9.676, 14.75], [6.952, 10.264, 18.519], [9.202, 8.943, 16.166], [4.895, 7.314, 17.488], [8.213, 8.295, 12.192], [6.334, 6.033, 13.474], [4.604, 4.144, 10.6], [5.092, 10.493, 13.427], [0.425, 10.239, 12.171], [4.647, 8.172, 14.949], [0.615, 0.866, 19.05], [6.92, 1.26, 11.875], [5.571, 7.996, 11.878], [0.901, 10.068, 16.428], [2.744, 3.21, 13.829], [1.689, 2.07, 15.889], [7.843, 7.477, 17.793], [3.496, 9.216, 13.384], [8.752, 0.596, 17.857]]}, "run_times": ["melt and quench of 2 cells with the learned potential PET-MAD, 64 runs (161 atoms): 3,834 to 8,552 s each on 4 vCPUs (AMD EPYC).", "r²SCAN relaxation, 128 runs (161 atoms): 103 to 1,333 s each on 16 vCPUs (AMD EPYC, Intel Xeon).", "HSE06 single point, 4 runs (161 atoms): 414 to 574 s each on 16 vCPUs (AMD EPYC)."]}